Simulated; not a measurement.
{"formula": "Ba2N2I", "space_group": "C2/c", "property": "phonon spectrum", "method": {"name": "harmonic phonons by finite displacements in r²SCAN+rVV10", "program": "The DFT code for the forces and phonopy 4.13 for the interpolation, with our own scripts for the force constants and sums", "known_error": "In our tests on crystals that r²SCAN makes magnetic metals, the highest optical frequency at Γ, without any longitudinal shift, was typically 4% from the measured one and at worst 19% (12 crystals), but it gave a stable ferromagnet (hcp Co) a large imaginary mode in two programs."}, "notes": ["The force constants are from frozen waves at 8 distinct wavevectors, on a superlattice that is at least 8 Å across.", "Its magnetic state has less symmetry than its space group, as has any distortion that comes with it, which can split modes, and where it makes two kinds of one named point, the softer is listed.", "The electrons are smeared by 0.15 eV, which weakens any anomaly that comes from the Fermi surface.", "The sums over the modes are given whether or not the crystal survives to each temperature, and leave out anharmonicity, thermal expansion, the electrons' part and the spins' part.", "On a superlattice under 10 Å across the displacements at 0 K may be off by 5% or more.", "The k-points can move a metal's low modes far: in our tests a denser mesh raised one by half in one metal, and made a large imaginary one real in another.", "The spectrum is that of this magnetic state, and weak moments that the real metal lacks could hide an instability.", "An instability that the Fermi surface causes between the calculated wavevectors could be missed, as could a weak one to a uniform strain.", "The Debye temperature is that of a Debye spectrum with the same mean frequency, and can lie far from the usual one, which rests on the sound waves.", "Wavevectors q are in the reciprocal axes of the conventional cell.", "The values leave out spin–orbit coupling."], "caution": "Some of these results are doubtful; see the notes after them.", "structure": {"cell": {"a": 16.725, "b": 4.44, "c": 7.322, "beta": 100.47}, "sites": [["Ba", "8f", 0.1561, 0.2087, 0.1568], ["N", "8f", 0.2283, 0.3572, 0.5248], ["I", "4e", 0, 0.7154, 0.25]], "relaxed_in": "r²SCAN+rVV10", "starting_structure": "a calculated one from the Alexandria database"}, "values": {"has_imaginary_modes": false, "highest_frequency_cm-1": 1265, "optical_frequencies_at_gamma_cm-1": [61, 68, 69, 72, 75, 78, 88, 90, 97, 100, 102, 104, 111, 120, 137, 202, 206, 286, 294, 296, 351, 361, 372, 435, 436, 1181, 1265], "frequencies_at_zone_boundary_cm-1": {"q = (1, 0, 0)": [38, 39, 47, 54, 60, 65, 67, 71, 81, 82, 84, 95, 97, 100, 102, 116, 121, 125, 203, 206, 290, 290, 294, 351, 371, 379, 435, 436, 1181, 1246], "q = (0, 0, 1/2)": [40, 41, 44, 44, 72, 72, 73, 74, 77, 78, 85, 85, 94, 94, 112, 113, 124, 124, 205, 209, 296, 297, 325, 327, 362, 363, 435, 439, 1213, 1217], "q = (1, 0, 1/2)": [49, 50, 52, 52, 59, 61, 66, 67, 78, 78, 90, 90, 94, 94, 112, 113, 123, 123, 207, 210, 294, 294, 324, 326, 367, 367, 435, 439, 1210, 1213], "q = (1/2, 1/2, 1/2)": [52, 57, 58, 64, 74, 76, 79, 82, 83, 84, 85, 98, 98, 100, 115, 117, 119, 123, 207, 209, 284, 286, 339, 349, 354, 355, 439, 439, 1164, 1171], "q = (1/2, 1/2, 0)": [54, 55, 62, 65, 72, 76, 76, 81, 83, 86, 91, 92, 102, 104, 112, 113, 119, 120, 210, 210, 294, 294, 343, 344, 347, 348, 440, 443, 1165, 1166]}, "dispersion_cm-1": {"(ζ, 0, 0)": {"ζ = 0": [0, 0, 0, 61, 68, 69, 72, 75, 77, 88, 90, 97, 100, 102, 104, 111, 120, 137, 202, 206, 286, 294, 296, 351, 361, 372, 435, 436, 1181, 1265], "ζ = 1/2*": [22, 23, 35, 59, 63, 64, 70, 75, 77, 87, 91, 97, 98, 100, 102, 113, 121, 130, 203, 206, 288, 293, 294, 351, 370, 372, 435, 436, 1181, 1256], "ζ = 1": [38, 39, 47, 54, 60, 65, 67, 71, 81, 82, 84, 95, 97, 100, 102, 116, 121, 125, 203, 206, 290, 290, 294, 351, 371, 379, 435, 436, 1181, 1246]}, "(0, ζ, 0)": {"ζ = 0": [0, 0, 0, 61, 68, 69, 72, 75, 77, 88, 90, 97, 100, 102, 104, 111, 120, 137, 202, 206, 286, 294, 296, 351, 361, 372, 435, 436, 1181, 1265], "ζ = 1/2*": [53, 57, 61, 66, 69, 75, 75, 83, 85, 87, 89, 91, 102, 104, 111, 114, 118, 120, 209, 211, 293, 295, 340, 345, 347, 352, 440, 443, 1164, 1167], "ζ = 1": [38, 39, 47, 54, 60, 65, 67, 71, 81, 82, 84, 95, 97, 100, 102, 116, 121, 125, 203, 206, 290, 290, 294, 351, 371, 379, 435, 436, 1181, 1246]}, "(0, 0, ζ)": {"ζ = 0": [0, 0, 0, 61, 68, 69, 72, 75, 77, 88, 90, 97, 100, 102, 104, 111, 120, 137, 202, 206, 286, 294, 296, 351, 361, 372, 435, 436, 1181, 1265], "ζ = 1/4*": [22, 23, 42, 56, 59, 71, 74, 75, 77, 85, 87, 93, 96, 97, 109, 111, 122, 131, 203, 207, 290, 295, 306, 344, 360, 369, 435, 437, 1189, 1249], "ζ = 1/2": [40, 41, 44, 44, 72, 72, 73, 74, 77, 78, 85, 85, 94, 94, 112, 113, 124, 124, 205, 209, 296, 297, 325, 327, 362, 363, 435, 439, 1213, 1217]}}, "density_of_states": {"bin_width_cm-1": 100, "percent_of_modes": [44, 16, 14, 13, 7, 0, 0, 0, 0, 0, 0, 5, 2]}, "mean_frequency_cm-1": 238, "mean_frequency_by_element_cm-1": {"Ba": 95, "N": 463, "I": 75}, "debye_temperature_of_the_mean_frequency_K": 457, "widest_gap_cm-1": 715, "branch_groups": [{"branches": 18, "range_cm-1": [0, 137], "kinetic_energy_percent": {"Ba": 65, "I": 33}}, {"branches": 2, "range_cm-1": [201, 215], "kinetic_energy_percent": {"N": 95}}, {"branches": 6, "range_cm-1": [282, 379], "kinetic_energy_percent": {"N": 96}}, {"branches": 2, "range_cm-1": [435, 443], "kinetic_energy_percent": {"N": 100}}, {"branches": 2, "range_cm-1": [1158, 1265], "kinetic_energy_percent": {"N": 100}}], "zero_point_energy_meV_per_atom": 44.3, "vibrational_free_energy_meV_per_atom": {"50 K": 43, "100 K": 38, "200 K": 16, "298 K": -16, "600 K": -154, "1000 K": -393}, "vibrational_entropy_J_per_K_mol_atoms": {"50 K": 6.0, "100 K": 14.7, "200 K": 26.9, "298 K": 35.2, "600 K": 51.2, "1000 K": 63.5}, "isochoric_heat_capacity_J_per_K_mol_atoms": {"50 K": 9.7, "100 K": 15.2, "200 K": 19.9, "298 K": 21.7, "600 K": 23.7, "1000 K": 24.4}, "isochoric_specific_heat_at_298_K_J_per_g_K": 0.252, "mean_on_site_force_constant_N_per_m": {"Ba": 91, "N": 270, "I": 45}, "rms_displacement_along_one_axis_at_298_K_Å": null, "rms_displacement_along_one_axis_at_0_K_Å": {"Ba": 0.04, "N": 0.063, "I": 0.044}, "rms_displacement_by_axis_at_298_K_Å": null}, "ground_state": {"method": "r²SCAN+rVV10", "program": "dft", "energy_above_hull_meV_per_atom": 0, "magnetic_order": "antiferromagnetic"}, "notes_on_the_results": {"notes": ["The zone's boundary is listed only where a wave doubles the cell. The softest mode there has 91% of its kinetic energy on Ba, and moves the atoms mostly along c.", "In the interpolation, a few waves near zero frequency give 17% of the atoms' mass-weighted mean square displacement when warm. So the displacements at 298 K are unsettled and may be far off, and those at 0 K and the sums at 50 to 200 K are less sure than the rest.", "The forces are those of its calculated antiferromagnetic order at 0 K.", "The dispersion's lines are in the reciprocal axes of the conventional cell, and run from Γ up to the wave that doubles the primitive cell. A point with * is interpolated, which is least sure for the lowest branches, and can make a real mode imaginary. On a superlattice under 10 Å across, a low mode with * can be off by half or more, as one was in our test of HfVGe. The moments make some equivalent directions unlike. Each line is only one of those, and its indices don't say which. Here the interpolation may well make the lowest modes too soft.", "The remaining notes are on the crystal's structure and ground state.", "Only some starts reach its moments, and DFT often gives such a metal moments that the real one lacks, so this one's may not be real.", "In its magnetic order, a distortion strains the crystal by up to 0.3%, which is averaged out in the structure that is given."]}, "run_times": {"this_property": ["r²SCAN+rVV10 single point, 145 runs (spin-polarised): from 32 s (20 atoms, 144 k-points) to 6.0 min (40 atoms, 72 k-points) on 16 vCPUs, summing to 5.6 h.", "phonopy, phonon spectrum and thermal properties from given force constants (10 atoms): 2 s on 4 vCPUs (Intel Xeon).", "phonopy, phonon density of states from given force constants (10 atoms): 2 s on 4 vCPUs (Intel Xeon).", "phonopy, phonon dispersion from given force constants (10 atoms): 2 s on 4 vCPUs (Intel Xeon).", "Together these used 90 vCPU-hours."]}}